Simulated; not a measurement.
{"material": "amorphous Si₀.₈In₀.₂O₁.₉ on In₂AsP", "family": "amorphous insulators on silicon, germanium and other cubic channels", "design": {"channel": "In2AsP", "host": "Si", "guest": "In", "share": 0.2, "nitrogen": 0}, "what": "one periodic stack of amorphous Si₀.₈In₀.₂O₁.₉ and In₂AsP(001), with two interfaces", "formula": "In60As20O126P20Si48", "method": "A stack is periodic, with two abrupt interfaces on In₂AsP(001), and has no native oxide, interlayer, hydrogen or fixed charge. Both of the channel's faces end in In. The insulator has just enough extra anions to take the electrons of the faces' cut bonds. The channel is an unstrained, ordered cell of eight atoms, and not a random alloy. The insulator was melted and quenched between the faces by the learned potential PET-MAD, with every mass set to 25 u, under restraints that keep the channel whole, its back bonds free of anions, the anions apart and the film unpolarised. Then r²SCAN relaxed it for up to about eight steps at one k-point, with the channel's inner planes held, and lined up the two sides by the potentials at their atoms. The insulator's edges are medians over 6 cells of the glass alone, which PET-MAD quenched and r²SCAN relaxed. They are from PBE0 with 1/ε∞ of exact exchange, in one snapshot of PET-MAD's zero-point and 300 K vibrations. The channel's edges are HSE06's at r²SCAN's lattice, with the valence edge raised as spin–orbit coupling raises r²SCAN's. The code is our DFT code, but for the channel's lattice and spin–orbit shift and the glass's ε∞, which are VASP's.", "check_against_measurements": {"summary": "This method failed its check, against internal photoemission from one group on 12 channels and photoemission from seven groups on silicon. Between channels, a change in the insulator's conduction edge over the channel's valence edge was 0.68 eV off (root mean square), where 0.5 was allowed and predicting no change gives 0.70. A change of insulator was 0.69 eV off for electrons, against 0.64, and 0.87 for holes, against 0.92. Without silica, both were about twice as far off as predicting no change. Against internal photoemission, the conduction edges of insulators other than silica lay 0.5 eV too low on silicon, on average, and 0.5 eV too high on germanium. Barriers for holes were 0.7 eV too high on average, and Al₂O₃'s and HfO₂'s on silicon 0.9 to 2.3 eV too high. Nine of the alloy channels weren't compared, SiGe among them. The channel's gap, which the barrier for electrons subtracts, is unchecked, as are the density, the permittivity and the bonds.", "properties": {}}, "caveats": ["The potential feels no long-range field, and it sets where the ions near the interface end up, and so the interface's dipole. Melting eight pairs again in r²SCAN moved their mean barriers by up to 0.7 eV, and the standard errors leave that out.", "A stack has a gap if r²SCAN gives it over 0.3 eV at its one k-point. The others are averaged in, and the mean is unsound if they are the majority.", "By our own rule, a cell is partly crystallised if its cations' strongest Bragg peak is over half a perfect crystal's. Glassy ones have 0.15 to 0.4 of it, and some lie between.", "The hybrid's gaps of these glasses can miss those of real films by about 2 eV either way. Silica's is 9.9 eV against a measured 8.9 (Afanas'ev and Stesmans, 2000)."], "this_stack": {"electron_barrier_ev": 2.265, "hole_barrier_ev": 4.084, "r2scan_gap_at_one_k_point_ev": 0.791}, "mean_of_all_stacks": {"electron_barrier_ev": 2.47, "hole_barrier_ev": 3.878, "percent_with_a_gap": 60.0}, "partly_crystallised": false, "strongest_bragg_peak_of_the_cations": 0.149, "mean_atom_of_the_channel_faces": {"bonds_to_insulator_anions": 2.5, "bonds_to_insulator_cations": 0.188, "bonds_along_the_face": 0.0, "share_with_under_four_bonds": 0.062}, "largest_force_left_ev_angstrom": 0.121, "quench_ps": 13.8, "structure_from_learned_potential": {"lattice_angstrom": [[12.012, 0.0, 0.0], [0.0, 12.012, 0.0], [0.0, 0.0, 34.684]], "sites_fractional": [["In", 0.9853, 0.9686, 0.4327], ["In", 0.2979, 0.288, 0.438], ["In", 0.0019, 0.4948, 0.4406], ["In", 0.2194, 0.7253, 0.4454], ["In", 0.52, 0.9558, 0.4324], ["In", 0.7588, 0.2703, 0.417], ["In", 0.524, 0.5281, 0.4371], ["In", 0.7591, 0.7679, 0.4266], ["P", 0.1398, 0.3809, 0.3964], ["As", 0.3861, 0.1162, 0.3981], ["P", 0.13, 0.8672, 0.3932], ["As", 0.3728, 0.6356, 0.3942], ["P", 0.6226, 0.3986, 0.3842], ["As", 0.8851, 0.1199, 0.3871], ["P", 0.6366, 0.8732, 0.3787], ["As", 0.8839, 0.62, 0.3903], ["In", 0.0159, 0.2565, 0.3482], ["In", 0.2483, 0.0012, 0.3499], ["In", 0.0074, 0.7506, 0.3473], ["In", 0.2529, 0.5068, 0.3485], ["In", 0.5049, 0.2505, 0.3487], ["In", 0.7535, 0.0094, 0.3424], ["In", 0.4994, 0.7443, 0.3454], ["In", 0.7537, 0.5095, 0.3443], ["P", 0.125, 0.125, 0.303], ["As", 0.375, 0.375, 0.303], ["P", 0.125, 0.625, 0.303], ["As", 0.375, 0.875, 0.303], ["P", 0.625, 0.125, 0.303], ["As", 0.875, 0.375, 0.303], ["P", 0.625, 0.625, 0.303], ["As", 0.875, 0.875, 0.303], ["In", 0.004, 0.0, 0.2597], ["In", 0.246, 0.25, 0.2597], ["In", 0.004, 0.5, 0.2597], ["In", 0.246, 0.75, 0.2597], ["In", 0.504, 0.0, 0.2597], ["In", 0.746, 0.25, 0.2597], ["In", 0.504, 0.5, 0.2597], ["In", 0.746, 0.75, 0.2597], ["P", 0.125, 0.375, 0.2164], ["As", 0.375, 0.125, 0.2164], ["P", 0.125, 0.875, 0.2164], ["As", 0.375, 0.625, 0.2164], ["P", 0.625, 0.375, 0.2164], ["As", 0.875, 0.125, 0.2164], ["P", 0.625, 0.875, 0.2164], ["As", 0.875, 0.625, 0.2164], ["In", 0.004, 0.25, 0.1732], ["In", 0.246, 0.0, 0.1732], ["In", 0.004, 0.75, 0.1732], ["In", 0.246, 0.5, 0.1732], ["In", 0.504, 0.25, 0.1732], ["In", 0.746, 0.0, 0.1732], ["In", 0.504, 0.75, 0.1732], ["In", 0.746, 0.5, 0.1732], ["P", 0.125, 0.125, 0.1299], ["As", 0.375, 0.375, 0.1299], ["P", 0.125, 0.625, 0.1299], ["As", 0.375, 0.875, 0.1299], ["P", 0.625, 0.125, 0.1299], ["As", 0.875, 0.375, 0.1299], ["P", 0.625, 0.625, 0.1299], ["As", 0.875, 0.875, 0.1299], ["In", 0.0052, 0.0041, 0.0841], ["In", 0.2412, 0.2479, 0.0864], ["In", 0.998, 0.5094, 0.0859], ["In", 0.2442, 0.7517, 0.0877], ["In", 0.5072, 0.0001, 0.0862], ["In", 0.7455, 0.2488, 0.0871], ["In", 0.5093, 0.4953, 0.0892], ["In", 0.7479, 0.7489, 0.0877], ["P", 0.125, 0.3835, 0.0401], ["As", 0.3723, 0.1236, 0.0453], ["P", 0.1229, 0.8688, 0.042], ["As", 0.3957, 0.6387, 0.0518], ["P", 0.6225, 0.3708, 0.0455], ["As", 0.8776, 0.1404, 0.0394], ["P", 0.6356, 0.876, 0.0434], ["As", 0.8824, 0.646, 0.0415], ["In", 0.9554, 0.3169, 0.9993], ["In", 0.2793, 0.9624, 0.0049], ["In", 0.037, 0.747, 0.9869], ["In", 0.2742, 0.5079, 0.0112], ["In", 0.4871, 0.2622, 0.0006], ["In", 0.763, 0.9897, 0.9999], ["In", 0.5109, 0.759, 0.9985], ["In", 0.7323, 0.5188, 0.0106], ["O", 0.4846, 0.6147, 0.7254], ["Si", 0.9792, 0.5593, 0.6223], ["O", 0.8226, 0.3417, 0.868], ["O", 0.3971, 0.4216, 0.7028], ["O", 0.6599, 0.8804, 0.4675], ["O", 0.192, 0.2343, 0.9236], ["O", 0.8306, 0.2078, 0.6906], ["In", 0.3913, 0.8927, 0.6985], ["O", 0.1944, 0.374, 0.6767], ["O", 0.0825, 0.5365, 0.7879], ["Si", 0.9992, 0.1052, 0.5172], ["O", 0.5258, 0.5459, 0.6551], ["Si", 0.2936, 0.7053, 0.9547], ["Si", 0.8998, 0.1837, 0.6516], ["O", 0.5385, 0.4764, 0.917], ["Si", 0.3291, 0.2427, 0.9158], ["In", 0.5673, 0.4957, 0.5407], ["O", 0.3323, 0.7984, 0.9873], ["Si", 0.1909, 0.5384, 0.7589], ["Si", 0.9653, 0.7459, 0.49], ["O", 0.0637, 0.8542, 0.7347], ["O", 0.0205, 0.3901, 0.842], ["Si", 0.1525, 0.8998, 0.7032], ["Si", 0.6272, 0.3282, 0.7372], ["O", 0.736, 0.7092, 0.6886], ["Si", 0.4589, 0.4336, 0.8822], ["O", 0.5889, 0.8711, 0.5947], ["O", 0.868, 0.6718, 0.5113], ["O", 0.1403, 0.0554, 0.8803], ["O", 0.4431, 0.9617, 0.8], ["O", 0.0516, 0.4419, 0.6233], ["In", 0.2066, 0.6455, 0.6657], ["O", 0.4791, 0.5734, 0.4971], ["O", 0.9372, 0.5932, 0.5783], ["O", 0.7814, 0.602, 0.7538], ["O", 0.5999, 0.1311, 0.9907], ["Si", 0.9378, 0.8771, 0.7505], ["O", 0.0944, 0.0244, 0.5344], ["O", 0.0508, 0.6661, 0.4662], ["O", 0.0832, 0.9396, 0.6662], ["Si", 0.7996, 0.6936, 0.7879], ["O", 0.0905, 0.8758, 0.9415], ["O", 0.3558, 0.3854, 0.8104], ["O", 0.6846, 0.7622, 0.7881], ["Si", 0.8896, 0.6448, 0.8661], ["Si", 0.5285, 0.9652, 0.7644], ["O", 0.5641, 0.3642, 0.576], ["Si", 0.1079, 0.3342, 0.6432], ["O", 0.8423, 0.8811, 0.7177], ["O", 0.6343, 0.1048, 0.8456], ["Si", 0.0362, 0.3513, 0.5276], ["Si", 0.8671, 0.2922, 0.7257], ["O", 0.9156, 0.0527, 0.643], ["O", 0.4595, 0.3537, 0.4525], ["In", 0.6205, 0.706, 0.7374], ["O", 0.5401, 0.6552, 0.5901], ["O", 0.4269, 0.4396, 0.9846], ["Si", 0.5614, 0.2918, 0.4754], ["Si", 0.2993, 0.8267, 0.5277], ["Si", 0.3194, 0.5093, 0.825], ["O", 0.864, 0.5477, 0.6451], ["Si", 0.59, 0.2448, 0.5569], ["In", 0.8082, 0.4119, 0.5037], ["Si", 0.4561, 0.9514, 0.9287], ["O", 0.9145, 0.9092, 0.9789], ["In", 0.2331, 0.9107, 0.9049], ["O", 0.8493, 0.4408, 0.9712], ["O", 0.2201, 0.4087, 0.7491], ["O", 0.7273, 0.2504, 0.5463], ["In", 0.4548, 0.0591, 0.8497], ["Si", 0.7909, 0.8291, 0.6784], ["O", 0.6449, 0.2438, 0.9269], ["O", 0.5971, 0.5933, 0.9801], ["O", 0.9805, 0.6152, 0.9567], ["Si", 0.1034, 0.0352, 0.8331], ["O", 0.3378, 0.2742, 0.5668], ["O", 0.0266, 0.136, 0.8179], ["In", 0.8279, 0.5467, 0.7008], ["O", 0.0618, 0.6544, 0.6383], ["O", 0.8328, 0.2315, 0.6142], ["O", 0.0179, 0.8197, 0.5244], ["O", 0.2059, 0.5025, 0.8497], ["Si", 0.9069, 0.9041, 0.8619], ["Si", 0.4655, 0.311, 0.8085], ["O", 0.892, 0.7768, 0.8749], ["O", 0.3413, 0.641, 0.6307], ["O", 0.4051, 0.9228, 0.8852], ["O", 0.3162, 0.2259, 0.7227], ["O", 0.387, 0.2237, 0.9561], ["O", 0.2441, 0.9874, 0.7209], ["Si", 0.8453, 0.229, 0.5683], ["O", 0.5236, 0.2318, 0.5157], ["O", 0.9449, 0.0589, 0.479], ["O", 0.1481, 0.3844, 0.5496], ["O", 0.7487, 0.7224, 0.5761], ["O", 0.9933, 0.2174, 0.8904], ["O", 0.6364, 0.6674, 0.4567], ["O", 0.9061, 0.779, 0.7809], ["O", 0.6867, 0.9063, 0.6636], ["O", 0.6524, 0.0002, 0.779], ["Si", 0.5017, 0.5062, 0.6992], ["Si", 0.579, 0.7756, 0.4796], ["O", 0.0485, 0.2293, 0.5086], ["Si", 0.3461, 0.5832, 0.5099], ["Si", 0.2758, 0.3539, 0.5358], ["O", 0.7452, 0.526, 0.5442], ["O", 0.3337, 0.9897, 0.9485], ["Si", 0.9142, 0.518, 0.9368], ["O", 0.5068, 0.7704, 0.6547], ["In", 0.3109, 0.0962, 0.7659], ["Si", 0.723, 0.042, 0.8164], ["O", 0.4288, 0.1832, 0.8042], ["O", 0.2084, 0.854, 0.562], ["O", 0.9924, 0.4505, 0.5], ["Si", 0.9314, 0.1269, 0.7847], ["Si", 0.9836, 0.9612, 0.943], ["O", 0.2449, 0.8074, 0.6875], ["O", 0.8538, 0.3837, 0.4483], ["O", 0.6345, 0.4035, 0.4896], ["Si", 0.2808, 0.3545, 0.7121], ["O", 0.5876, 0.2281, 0.7112], ["O", 0.0257, 0.9235, 0.8386], ["Si", 0.9516, 0.3414, 0.8783], ["O", 0.2949, 0.5835, 0.7871], ["O", 0.7541, 0.3139, 0.7507], ["O", 0.3567, 0.1605, 0.8813], ["O", 0.3424, 0.4737, 0.5386], ["O", 0.8175, 0.6252, 0.8278], ["O", 0.2162, 0.0266, 0.8097], ["O", 0.1976, 0.6325, 0.9767], ["O", 0.0179, 0.9126, 0.5935], ["O", 0.3357, 0.6963, 0.5349], ["O", 0.2683, 0.2971, 0.4947], ["O", 0.9184, 0.4082, 0.7131], ["O", 0.6194, 0.4463, 0.7126], ["O", 0.0427, 0.0865, 0.9487], ["Si", 0.0856, 0.9012, 0.5535], ["Si", 0.5713, 0.8868, 0.6415], ["Si", 0.4945, 0.5287, 0.9579], ["O", 0.9016, 0.8273, 0.4587], ["O", 0.8899, 0.8359, 0.6472], ["O", 0.1774, 0.2563, 0.6143], ["O", 0.4066, 0.9065, 0.5347], ["Si", 0.4722, 0.6501, 0.6324], ["O", 0.5649, 0.1342, 0.5815], ["In", 0.6829, 0.2573, 0.871], ["O", 0.9389, 0.0017, 0.768], ["Si", 0.0794, 0.5092, 0.8336], ["O", 0.9062, 0.1201, 0.5519], ["O", 0.4203, 0.5377, 0.8553], ["Si", 0.0931, 0.1537, 0.9112], ["O", 0.3539, 0.3708, 0.9005], ["O", 0.4808, 0.9819, 0.6541], ["O", 0.7973, 0.9481, 0.8387], ["O", 0.9188, 0.3386, 0.5539], ["O", 0.5554, 0.347, 0.777], ["O", 0.2377, 0.8428, 0.4871], ["O", 0.3042, 0.0794, 0.6001], ["Si", 0.3027, 0.2119, 0.6069], ["O", 0.2595, 0.7472, 0.9131], ["O", 0.4599, 0.8112, 0.4619], ["O", 0.0159, 0.6044, 0.8583], ["O", 0.266, 0.5758, 0.4737], ["O", 0.6351, 0.2037, 0.4522], ["O", 0.8093, 0.1401, 0.8048], ["O", 0.747, 0.0487, 0.9455], ["Si", 0.6187, 0.7556, 0.5707], ["O", 0.0148, 0.2489, 0.659], ["O", 0.9521, 0.2227, 0.7537], ["O", 0.5291, 0.3427, 0.8525], ["O", 0.4583, 0.0461, 0.7329], ["Si", 0.6342, 0.121, 0.9455], ["In", 0.4571, 0.1632, 0.6846], ["Si", 0.9782, 0.9349, 0.6367], ["O", 0.3864, 0.2451, 0.6415], ["O", 0.5232, 0.854, 0.7366], ["Si", 0.8292, 0.6312, 0.5542], ["O", 0.8386, 0.5743, 0.9025], ["O", 0.5374, 0.0564, 0.9198], ["O", 0.407, 0.6293, 0.9502], ["O", 0.1733, 0.609, 0.7213], ["O", 0.9838, 0.4156, 0.9169], ["In", 0.4375, 0.0299, 0.57], ["O", 0.9213, 0.9718, 0.9019], ["O", 0.5262, 0.8595, 0.951], ["O", 0.5892, 0.7578, 0.5263]]}, "structure_after_r2scan": {"lattice_angstrom": [[12.012, 0.0, 0.0], [0.0, 12.012, 0.0], [0.0, 0.0, 34.684]], "sites_fractional": [["In", 0.9811, 0.9647, 0.4322], ["In", 0.2919, 0.2854, 0.4382], ["In", 0.9985, 0.494, 0.4396], ["In", 0.2162, 0.7248, 0.4453], ["In", 0.5156, 0.9537, 0.433], ["In", 0.7527, 0.2657, 0.4167], ["In", 0.5203, 0.5206, 0.4372], ["In", 0.7523, 0.7663, 0.4261], ["P", 0.1368, 0.3796, 0.3957], ["As", 0.3819, 0.1132, 0.3988], ["P", 0.1279, 0.8652, 0.3928], ["As", 0.3705, 0.6329, 0.3948], ["P", 0.6184, 0.395, 0.3836], ["As", 0.8833, 0.1185, 0.3877], ["P", 0.6317, 0.8739, 0.3785], ["As", 0.8797, 0.6191, 0.3905], ["In", 0.0139, 0.255, 0.3484], ["In", 0.2465, 0.9994, 0.3499], ["In", 0.0048, 0.7486, 0.3474], ["In", 0.2522, 0.5059, 0.3486], ["In", 0.5006, 0.2463, 0.349], ["In", 0.7522, 0.0084, 0.3427], ["In", 0.4964, 0.7413, 0.3458], ["In", 0.7513, 0.5071, 0.3444], ["P", 0.125, 0.125, 0.303], ["As", 0.375, 0.375, 0.303], ["P", 0.125, 0.625, 0.303], ["As", 0.375, 0.875, 0.303], ["P", 0.625, 0.125, 0.303], ["As", 0.875, 0.375, 0.303], ["P", 0.625, 0.625, 0.303], ["As", 0.875, 0.875, 0.303], ["In", 0.004, 0.0, 0.2597], ["In", 0.246, 0.25, 0.2597], ["In", 0.004, 0.5, 0.2597], ["In", 0.246, 0.75, 0.2597], ["In", 0.504, 0.0, 0.2597], ["In", 0.746, 0.25, 0.2597], ["In", 0.504, 0.5, 0.2597], ["In", 0.746, 0.75, 0.2597], ["P", 0.125, 0.375, 0.2164], ["As", 0.375, 0.125, 0.2164], ["P", 0.125, 0.875, 0.2164], ["As", 0.375, 0.625, 0.2164], ["P", 0.625, 0.375, 0.2164], ["As", 0.875, 0.125, 0.2164], ["P", 0.625, 0.875, 0.2164], ["As", 0.875, 0.625, 0.2164], ["In", 0.004, 0.25, 0.1732], ["In", 0.246, 0.0, 0.1732], ["In", 0.004, 0.75, 0.1732], ["In", 0.246, 0.5, 0.1732], ["In", 0.504, 0.25, 0.1732], ["In", 0.746, 0.0, 0.1732], ["In", 0.504, 0.75, 0.1732], ["In", 0.746, 0.5, 0.1732], ["P", 0.125, 0.125, 0.1299], ["As", 0.375, 0.375, 0.1299], ["P", 0.125, 0.625, 0.1299], ["As", 0.375, 0.875, 0.1299], ["P", 0.625, 0.125, 0.1299], ["As", 0.875, 0.375, 0.1299], ["P", 0.625, 0.625, 0.1299], ["As", 0.875, 0.875, 0.1299], ["In", 0.0041, 0.003, 0.084], ["In", 0.2412, 0.2469, 0.0864], ["In", 0.9962, 0.5097, 0.0859], ["In", 0.2432, 0.752, 0.0872], ["In", 0.5053, 0.0013, 0.0859], ["In", 0.7449, 0.249, 0.0868], ["In", 0.5096, 0.4951, 0.0888], ["In", 0.7466, 0.7503, 0.0869], ["P", 0.121, 0.3809, 0.0402], ["As", 0.3672, 0.1201, 0.0437], ["P", 0.117, 0.8643, 0.0407], ["As", 0.3941, 0.6369, 0.0505], ["P", 0.6175, 0.3658, 0.0439], ["As", 0.8736, 0.1365, 0.0386], ["P", 0.63, 0.875, 0.0421], ["As", 0.8795, 0.6428, 0.0398], ["In", 0.9508, 0.3131, 0.0007], ["In", 0.2733, 0.958, 0.0038], ["In", 0.033, 0.7376, 0.9855], ["In", 0.27, 0.5043, 0.0112], ["In", 0.4789, 0.2574, 0.9983], ["In", 0.7541, 0.9909, 0.9979], ["In", 0.5068, 0.7556, 0.9968], ["In", 0.7276, 0.5147, 0.0096], ["O", 0.4727, 0.6024, 0.7231], ["Si", 0.9666, 0.5495, 0.6225], ["O", 0.8177, 0.3342, 0.8625], ["O", 0.3872, 0.4084, 0.7006], ["O", 0.6525, 0.8753, 0.4678], ["O", 0.1828, 0.2277, 0.9218], ["O", 0.8135, 0.1966, 0.6891], ["In", 0.3785, 0.8849, 0.6966], ["O", 0.1817, 0.3649, 0.6762], ["O", 0.0766, 0.5343, 0.7865], ["Si", 0.9934, 0.1033, 0.5177], ["O", 0.5173, 0.5321, 0.6531], ["Si", 0.2874, 0.6989, 0.9539], ["Si", 0.8876, 0.1733, 0.6511], ["O", 0.5306, 0.4691, 0.9158], ["Si", 0.319, 0.2366, 0.9132], ["In", 0.5581, 0.4896, 0.5409], ["O", 0.327, 0.7938, 0.9853], ["Si", 0.1857, 0.5333, 0.7581], ["Si", 0.9597, 0.7445, 0.4894], ["O", 0.0505, 0.8366, 0.7318], ["O", 0.0172, 0.3832, 0.8394], ["Si", 0.1399, 0.8888, 0.7017], ["Si", 0.6145, 0.3186, 0.7368], ["O", 0.7206, 0.6997, 0.6879], ["Si", 0.4514, 0.4267, 0.8811], ["O", 0.5796, 0.861, 0.5936], ["O", 0.8643, 0.6693, 0.5114], ["O", 0.129, 0.0479, 0.8787], ["O", 0.4301, 0.9585, 0.7977], ["O", 0.0301, 0.4274, 0.6246], ["In", 0.1997, 0.6346, 0.6638], ["O", 0.4704, 0.5653, 0.4968], ["O", 0.9263, 0.5817, 0.578], ["O", 0.7647, 0.5917, 0.7533], ["O", 0.5891, 0.1248, 0.9869], ["Si", 0.9272, 0.8636, 0.7492], ["O", 0.0873, 0.0246, 0.537], ["O", 0.0454, 0.6658, 0.4653], ["O", 0.0696, 0.9344, 0.6656], ["Si", 0.7852, 0.6833, 0.7874], ["O", 0.0799, 0.8689, 0.94], ["O", 0.3429, 0.3776, 0.8104], ["O", 0.6709, 0.7533, 0.7872], ["Si", 0.8759, 0.6363, 0.8653], ["Si", 0.5165, 0.9566, 0.7624], ["O", 0.5513, 0.3589, 0.5763], ["Si", 0.0924, 0.3225, 0.644], ["O", 0.8293, 0.8704, 0.7172], ["O", 0.6249, 0.0979, 0.8426], ["Si", 0.0258, 0.3502, 0.5273], ["Si", 0.8519, 0.2794, 0.7245], ["O", 0.8997, 0.0426, 0.6414], ["O", 0.4546, 0.3465, 0.4518], ["In", 0.6058, 0.6958, 0.737], ["O", 0.5343, 0.6443, 0.5888], ["O", 0.4214, 0.4338, 0.9833], ["Si", 0.5556, 0.2856, 0.4757], ["Si", 0.2929, 0.8249, 0.5276], ["Si", 0.3114, 0.5034, 0.8247], ["O", 0.8512, 0.5476, 0.6454], ["Si", 0.5774, 0.2385, 0.5578], ["In", 0.8015, 0.4145, 0.5012], ["Si", 0.4457, 0.9454, 0.9266], ["O", 0.9039, 0.9072, 0.9779], ["In", 0.2219, 0.9021, 0.9039], ["O", 0.8464, 0.4366, 0.9702], ["O", 0.2113, 0.4027, 0.7483], ["O", 0.7138, 0.2426, 0.5476], ["In", 0.4466, 0.0531, 0.8492], ["Si", 0.7783, 0.8186, 0.678], ["O", 0.6355, 0.2369, 0.923], ["O", 0.5918, 0.5884, 0.9781], ["O", 0.9763, 0.6114, 0.9521], ["Si", 0.0914, 0.0253, 0.8322], ["O", 0.3215, 0.2714, 0.5665], ["O", 0.0161, 0.1263, 0.8157], ["In", 0.8051, 0.5326, 0.6999], ["O", 0.0551, 0.6414, 0.6363], ["O", 0.8286, 0.2285, 0.6135], ["O", 0.0131, 0.8217, 0.5226], ["O", 0.1971, 0.5036, 0.8489], ["Si", 0.8949, 0.8958, 0.8614], ["Si", 0.4535, 0.3045, 0.8079], ["O", 0.8781, 0.7684, 0.8734], ["O", 0.3338, 0.6291, 0.6284], ["O", 0.3931, 0.9158, 0.8833], ["O", 0.3019, 0.2164, 0.7222], ["O", 0.3825, 0.2172, 0.9524], ["O", 0.2312, 0.9751, 0.7205], ["Si", 0.8343, 0.2261, 0.5674], ["O", 0.5149, 0.2269, 0.5156], ["O", 0.9462, 0.0553, 0.4787], ["O", 0.1351, 0.3857, 0.5504], ["O", 0.7423, 0.7182, 0.5754], ["O", 0.9851, 0.211, 0.8879], ["O", 0.6296, 0.6626, 0.4555], ["O", 0.8931, 0.7662, 0.7794], ["O", 0.6745, 0.8963, 0.6628], ["O", 0.6411, 0.9884, 0.7769], ["Si", 0.4915, 0.4937, 0.6973], ["Si", 0.5719, 0.7696, 0.4789], ["O", 0.0416, 0.2277, 0.509], ["Si", 0.3379, 0.5797, 0.5097], ["Si", 0.2624, 0.3553, 0.5363], ["O", 0.7358, 0.5246, 0.5421], ["O", 0.3242, 0.984, 0.9465], ["Si", 0.9074, 0.5114, 0.935], ["O", 0.4987, 0.7566, 0.6534], ["In", 0.3011, 0.0837, 0.766], ["Si", 0.712, 0.0312, 0.8144], ["O", 0.42, 0.1764, 0.8024], ["O", 0.2008, 0.85, 0.5617], ["O", 0.9854, 0.4482, 0.4986], ["Si", 0.9224, 0.1142, 0.7824], ["Si", 0.9737, 0.9551, 0.9421], ["O", 0.2329, 0.7999, 0.684], ["O", 0.847, 0.385, 0.4459], ["O", 0.6281, 0.3984, 0.4891], ["Si", 0.2688, 0.3455, 0.7115], ["O", 0.5745, 0.219, 0.7106], ["O", 0.0124, 0.9146, 0.8373], ["Si", 0.9454, 0.3352, 0.8753], ["O", 0.2903, 0.5757, 0.786], ["O", 0.7406, 0.3011, 0.7506], ["O", 0.3422, 0.156, 0.8776], ["O", 0.3306, 0.4737, 0.5396], ["O", 0.8022, 0.6157, 0.8273], ["O", 0.2027, 0.0131, 0.8081], ["O", 0.1916, 0.6272, 0.9765], ["O", 0.0069, 0.9019, 0.5932], ["O", 0.3295, 0.6944, 0.5339], ["O", 0.2554, 0.3051, 0.4941], ["O", 0.8996, 0.3963, 0.7111], ["O", 0.6107, 0.4352, 0.7106], ["O", 0.0332, 0.0802, 0.9467], ["Si", 0.0784, 0.8988, 0.5537], ["Si", 0.5608, 0.8736, 0.6403], ["Si", 0.4883, 0.5235, 0.9568], ["O", 0.8951, 0.8248, 0.4579], ["O", 0.8781, 0.8256, 0.6469], ["O", 0.1599, 0.2482, 0.6135], ["O", 0.4004, 0.9036, 0.5354], ["Si", 0.4648, 0.6374, 0.6307], ["O", 0.5508, 0.1295, 0.5828], ["In", 0.6779, 0.2507, 0.8678], ["O", 0.9342, 0.9892, 0.7656], ["Si", 0.0711, 0.5052, 0.8323], ["O", 0.8955, 0.1182, 0.5504], ["O", 0.4146, 0.531, 0.8538], ["Si", 0.0835, 0.1471, 0.9095], ["O", 0.3439, 0.365, 0.8978], ["O", 0.4665, 0.9675, 0.6502], ["O", 0.7862, 0.9383, 0.8369], ["O", 0.9046, 0.3363, 0.5516], ["O", 0.5398, 0.3435, 0.7751], ["O", 0.2329, 0.8439, 0.4868], ["O", 0.2854, 0.0729, 0.5982], ["Si", 0.2854, 0.205, 0.6055], ["O", 0.2497, 0.7392, 0.9123], ["O", 0.4534, 0.8063, 0.4606], ["O", 0.0022, 0.5976, 0.8561], ["O", 0.2586, 0.5734, 0.4732], ["O", 0.6303, 0.1982, 0.4523], ["O", 0.7993, 0.1266, 0.8013], ["O", 0.7359, 0.0417, 0.9421], ["Si", 0.6115, 0.7466, 0.5696], ["O", 0.0045, 0.2331, 0.661], ["O", 0.94, 0.2092, 0.7508], ["O", 0.5202, 0.3357, 0.8508], ["O", 0.4468, 0.0363, 0.7301], ["Si", 0.6236, 0.1143, 0.9419], ["In", 0.441, 0.1605, 0.6843], ["Si", 0.965, 0.9257, 0.6361], ["O", 0.3698, 0.2356, 0.6403], ["O", 0.5088, 0.8441, 0.7351], ["Si", 0.8219, 0.6264, 0.5536], ["O", 0.8259, 0.5659, 0.9016], ["O", 0.5268, 0.0502, 0.9154], ["O", 0.3998, 0.6225, 0.9482], ["O", 0.1714, 0.6025, 0.7199], ["O", 0.9747, 0.4107, 0.9134], ["In", 0.4276, 0.0179, 0.5751], ["O", 0.9111, 0.9646, 0.9007], ["O", 0.5191, 0.8568, 0.9491], ["O", 0.5809, 0.7474, 0.5254]]}, "definitions": "The barrier for holes is the channel's valence edge less the insulator's, and that for electrons is the insulator's conduction edge less the channel's. By our own rule, the glass's valence edge passes over one filled level for every 20 anions, which in oxides usually puts it 0.2 to 0.7 eV under the highest, and with nitrogen can put it further. Its conduction edge passes over up to as many empty levels that are spread over fewer than ten atoms.", "run_times": ["r²SCAN and HSE06 on the channel's crystal in our DFT code (8 atoms): 118 s on 16 vCPUs (AMD EPYC).", "melt, quench and vibrations of the glass with PET-MAD, 6 runs (116 atoms): 4,463 to 4,695 s each on 4 vCPUs (AMD EPYC).", "r²SCAN relaxation of the glass in our DFT code, 6 runs (116 atoms): 132 to 743 s each on 16 vCPUs (AMD EPYC, Intel Xeon).", "levels of the glass in our DFT code, once with HSE06 and twice with dielectric-dependent PBE0, 6 runs (116 atoms): 223 to 407 s each on 16 vCPUs (AMD EPYC).", "melt and quench of the insulator on the channel with PET-MAD, 10 runs (274 atoms): 714 to 2,094 s each on 16 vCPUs (AMD EPYC, Intel Xeon).", "r²SCAN relaxation of the stack in our DFT code, 10 runs (274 atoms): 287 to 1,217 s each on 16 vCPUs (AMD EPYC, Intel Xeon)."]}